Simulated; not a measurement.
{"formula": "K2PbCdO4", "space_group": "P2/m", "property": "relaxed structure and formation energy", "method": {"name": "r²SCAN", "program": "dft", "known_error": "On oxides and halides in our tests, it missed measured formation enthalpies by 0.07 eV per atom and volumes by 1% on average. Its competing phases and elements may have used any of our builds. Put on one zero, their energies agreed within 0.13 meV per atom in nine of ten, but about one magnetic run in fifty ended in another state."}, "notes": ["A learned potential took the relaxation's first steps, and DFT finished it. No distortion of lower symmetry was looked for, except any that an order of spins or orbitals brings, so the crystal may be unstable against one.", "The values with spin–orbit coupling rest on a further run, with no atom moved. All the others leave it out. In our tests on four compounds of Pb, formation energies lay 0.12 eV per atom below measured enthalpies on average without the coupling, and 0.03 below with it.", "The hull is built from a list of measured and predicted phases of these elements, in the same method. Most of those were relaxed by a learned potential and then loosely by DFT, which in a few left the potential's cell as it was.", "Without spin–orbit coupling, which lowers free atoms of Tl, Pb, Bi and Po, the cohesive energy is too high.", "A label such as K1 counts that element's sites, in the structure's order.", "The formation energy is relative to bcc K, fcc Pb, hcp Cd and O₂ molecules.", "Our list of phases has no other structure of this formula, so none was compared.", "The gap of an oxide of Zn, Cd, In or tetravalent Sn in r²SCAN is often half the real one."], "values": {"formation_energy_eV_per_atom": -1.386, "energy_above_hull_meV_per_atom": 0, "cohesive_energy_eV_per_atom": 3.5, "band_gap_eV": 1.2, "gap_is_direct": false, "least_direct_gap_eV": 1.34, "density_g_per_cm3": 6.22, "volume_Å3_per_atom": 15.4, "magnetic_order": "none", "formation_energy_with_spin_orbit_eV_per_atom": -1.355, "band_gap_with_spin_orbit_eV": 1.22, "least_direct_gap_with_spin_orbit_eV": 1.35, "dimensions_of_bonding": 3, "is_polar": false, "nearest_neighbours_Å": {"Pb–O": 2.15, "Cd–O": 2.35, "K–O": 2.65}, "neighbours": {"K1": "6 O (2 at 2.65 and 4 at 2.70 Å) [KO₆ octahedron, angles 74 to 106°]", "K2": "6 O (4 at 2.74 and 2 at 2.83 Å) [KO₆ octahedron, angles 77 to 103°]", "Pb": "6 O (2 at 2.15 and 4 at 2.28 Å) [PbO₆ octahedron, angles 83 to 97°]", "Cd": "6 O (4 at 2.35 and 2 at 2.36 Å) [CdO₆ octahedron, angles 81 to 99°]", "O1": "2 Pb at 2.28 Å, 1 Cd at 2.36 Å and 3 K (1 at 2.65 and 2 at 2.74 Å)", "O2": "1 Pb at 2.15 Å, 2 Cd at 2.35 Å and 3 K (2 at 2.70 and 1 at 2.83 Å)"}, "shortest_distances_of_other_pairs_Å": {"K–K": 3.41, "Pb–Cd": 3.41, "Pb–Pb": 3.43, "Cd–Cd": 3.43, "K–Pb": 3.63, "K–Cd": 3.63}, "lowest_mixture_of_other_formulas": [{"formula": "K2PbO3", "space_group": "P6_3/mcm", "share_of_atoms": 0.75, "formation_energy_eV_per_atom": -1.402, "structure_is_from": "the Materials Project"}, {"formula": "CdO", "space_group": "Fm-3m", "share_of_atoms": 0.25, "formation_energy_eV_per_atom": -1.257, "structure_is_from": "the Materials Project"}], "energy_above_that_mixture_meV_per_atom": -21}, "structure": {"cell": {"a": 5.892, "b": 3.426, "c": 6.406, "beta": 107.63}, "sites": [["K", "1a", 0, 0, 0], ["K", "1e", 0.5, 0.5, 0], ["Pb", "1f", 0, 0.5, 0.5], ["Cd", "1g", 0.5, 0, 0.5], ["O", "2m", 0.2204, 0, 0.6964], ["O", "2n", 0.247, 0.5, 0.3116]], "relaxed_in": "r²SCAN", "before_relaxation": {"source": "a calculated one from the Alexandria database", "space_group": "P2/m", "cell": {"a": 6.007, "b": 3.475, "c": 6.495, "beta": 107.9}, "sites": [["K", "1a", 0, 0, 0], ["K", "1e", 0.5, 0.5, 0], ["Pb", "1f", 0, 0.5, 0.5], ["Cd", "1g", 0.5, 0, 0.5], ["O", "2m", 0.22, 0, 0.698], ["O", "2n", 0.2473, 0.5, 0.3116]]}}, "notes_on_the_results": {"notes": ["Through its 6 O, Pb shares edges with 2 Pb and 4 Cd. Through its 6 O, Cd shares edges with 4 Pb and 2 Cd. That count leaves out K.", "The relaxed crystal is itself among the listed phases, one from Alexandria.", "No moments survive from a start with parallel spins.", "The band gap is indirect, from the zone-boundary point k = (0, 0, 0.5) to Γ. The least direct gap lies at Γ. Here k is in the reciprocal axes of the conventional cell."]}, "run_times": {"relaxation_and_ground_state": ["The learned potential PET-MAD, first guess at the structure, which DFT may not use (8 atoms): 10 s on 4 vCPUs (AMD EPYC).", "r²SCAN single point, 3 runs (8 atoms): from 9 s (50 k-points) to 17 s (288 k-points) on 4 vCPUs (Intel Xeon), summing to 41 s.", "r²SCAN relaxation (8 atoms, 80 k-points, 5 steps): 16 s on 4 vCPUs (Intel Xeon).", "r²SCAN single point with band energies, 3 runs (8 atoms, 80 k-points): from 7 s (bands at 21 k-points) to 22 s (bands at 158 k-points) on 4 vCPUs, summing to 36 s.", "r²SCAN+SOC single point with band energies (8 atoms, 50 k-points, bands at 14 k-points): 14 s on 4 vCPUs (AMD EPYC).", "Together these used 7.8 vCPU-minutes."]}}